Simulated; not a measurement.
{"formula": "Y2FeCo3Si4", "space_group": "P-4m2", "property": "Bader charges", "method": {"name": "r²SCAN, with Bader's analysis of the density", "program": "our DFT code", "known_error": "In our tests on over 100 crystals, our DFT code's and VASP's mean charges of an element differed by 0.01 e in the median, and by about 0.3 e at most, in perchlorates, where our DFT code's match a calculation with all the electrons."}, "notes": ["Sites are numbered by element in the order of the structure's list, and are given only where an element's atoms differ by 0.05 e or more.", "A Bader charge is not an oxidation state: in a salt it's usually smaller, and in an alloy it also counts how the atoms share the space.", "Our own script averages the atoms' charges, and gives any maximum of the density on a bond between two like atoms of a non-metal or metalloid to those atoms.", "Electrons between the atoms, as in an electride, count as an atom's unless the density has a maximum there.", "The remaining notes are on the crystal's structure and ground state.", "r²SCAN puts the magnetic metals Cr, Fe and Co too low in energy beside many of their compounds, so one that has been made can seem unstable, most of all where that element is among its competing phases."], "structure": {"cell": {"a": 3.881, "c": 9.635}, "sites": [["Y", "2g", 0, 0.5, 0.2472], ["Fe", "1a", 0, 0, 0], ["Co", "1b", 0.5, 0.5, 0], ["Co", "1c", 0.5, 0.5, 0.5], ["Co", "1d", 0, 0, 0.5], ["Si", "2g", 0, 0.5, 0.6205], ["Si", "2g", 0, 0.5, 0.8836]], "relaxed_in": "r²SCAN", "starting_structure": "a guess, made by putting other elements into another crystal's structure, and relaxing or resizing it with learned potentials"}, "values": {"mean_charges_e": {"Y": 1.73, "Fe": -0.56, "Co": -0.67, "Si": -0.22}, "charges_of_unlike_sites_e": {"Co1": -0.72, "Co2": -0.64, "Co3": -0.65}, "mean_basin_volumes_Å3": {"Y": 14.1, "Fe": 13.6, "Co": 14.0, "Si": 15.3}}, "ground_state": {"method": "r²SCAN", "program": "our DFT code", "energy_above_hull_meV_per_atom": 10, "magnetic_order": "none"}, "run_times": {"this_property": ["Our DFT code, r²SCAN single point with Bader charges (10 atoms, 588 k-points): 54 s on 4 vCPUs (AMD EPYC)."]}}